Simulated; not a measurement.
{"formula": "MgTe", "space_group": "P6_3mc", "property": "point defect", "of": {"defect": "Cu on Mg's site"}, "method": {"name": "r²SCAN+rVV10 supercell at one k-point, searched from several starting structures in PBEsol, corrected for its size, and set against HSE06's band edges", "program": "VASP 6.6.1, with our DFT code for the band edges and the permittivity, and pydefect 0.10.1 for the correction", "known_error": "Twenty-four acceptors' levels were 0.26 eV from measured ones on average, and mostly too deep; formation energies were 0.5 eV off for Schottky and Frenkel pairs, nearly all in halides, and a like calculation of neutral oxygen vacancies was 0.8 eV off."}, "notes": ["Charges from +3 to −3 were calculated, in a supercell of 48 atoms whose images lie 11.8 Å apart. There, at one mean-value k-point, away from Γ, VASP relaxed 20 defect structures with PBEsol, and then, with r²SCAN+rVV10, the best at each charge that the defect held. A relaxation stops, often at its first step in the second functional, once it is predicted to gain under 4 meV more in the first or 8 meV in the second, and that gain is counted. One that runs out of steps may have up to 50 meV left. The size correction (after Kumagai and Oba) uses a static permittivity of 7.1 to 7.5 by axis.", "The band edges are HSE06's, by our DFT code, 3.4 eV apart. Aligned by the mean electrostatic potential, HSE06's valence-band top lies 0.27 eV below r²SCAN+rVV10's, and its conduction-band bottom 0.03 eV below r²SCAN+rVV10's, whose gap is 3.14 eV with the supercell's settings. These values leave out spin–orbit coupling, which narrows the ground state's gap by 0.26 eV. Unless it is said below, a deep level stays put while those edges move, so its depth changes by that edge's shift.", "Each charge's spin was chosen in PBEsol, at a k-point that splits degenerate levels, so a higher one may be the true one. Only the nearest neighbours are listed, so longer bonds may be left out.", "The remaining notes are on the crystal's structure and ground state.", "The gap in r²SCAN+rVV10 is typically 20 to 30% too narrow, by our tests.", "With spin–orbit coupling a gap in r²SCAN+rVV10 is usually too narrow, so it needn't be nearer the real one than the gap without."], "caution": "Some of these results are doubtful; see the notes after them.", "structure": {"cell": {"a": 4.559, "c": 7.426}, "sites": [["Mg", "2b", "1/3", "2/3", 0], ["Te", "2b", "1/3", "2/3", 0.3762]], "relaxed_in": "r²SCAN+rVV10", "starting_structure": "a measured one from the Crystallography Open Database"}, "values": {"stable_charges": null, "transition_levels": null, "formation_energy_with_fermi_level_at_valence_band_top_eV": null, "formation_energy_with_fermi_level_in_mid_gap_eV": null}, "ground_state": {"method": "r²SCAN+rVV10", "program": "our DFT code", "energy_above_hull_meV_per_atom": 0, "magnetic_order": "none"}, "notes_on_the_results": {"notes": ["The defect's levels aren't settled, since at a charge of +3 the whole cell rearranged. Started from the same rearrangement, the perfect supercell gains nothing that matters in PBEsol, so the rearrangement is the defect's own, and reaches too far for this cell.", "The study goes on without counting those runs of the defect, so none of the numbers below is settled. That leaves no calculated state at a charge of +3, though one there may be stable. It may lie far lower, so any formation energy below may be far too high, and any charge beyond those that were calculated is a guess. As the Fermi level rises through the gap, the defect's charge goes from +1 to 0, then −1. (+1/0) lies 0.30 eV above the valence-band top and 3.08 eV below the conduction-band bottom. (0/−1) lies 1.04 eV above the valence-band top and 2.33 eV below the conduction-band bottom. A missing state could only deepen the acceptor level.", "At a charge of −1, it has 4 Te at 2.63 Å, where Mg had 4 Te at 2.79 Å. At a charge of 0, with one unpaired electron and 43% of the atoms' spin on one Cu, it has 4 Te at 2.62 Å, where Mg had 4 Te at 2.79 Å. At a charge of +1, with two unpaired electrons and 53% of the atoms' spin on one Cu and two Te, it has 4 Te at 2.58 to 2.62 Å, where Mg had 4 Te at 2.79 Å.", "Formation energy, not settled: 0.40 eV with the Fermi level in mid-gap (0.74 eV at the valence-band top and −1.29 eV at the conduction-band bottom), under the conditions of growth that favour the defect most, with chemical potentials, counted from the elements at 0 K, of −0.07 eV for Cu and −1.97 eV for Mg, in equilibrium with solid MgTe₂ from the Materials Project and solid Cu₅Te₄ from our own calculations. Where the energy is below zero, the defect would form until it had moved the Fermi level.", "At a charge of 0 the defect can capture an electron from the conduction-band bottom, which frees 2.33 eV. Its luminescence isn't settled, since its levels aren't, so these numbers are only for information. The atoms then move, by 2.3 amu^½ Å in mass-weighted distance, and give 0.21 eV to phonons, so the emission peaks at 2.12 eV. Of that relaxation, 0.10 eV is the correction for the cell's size, mostly for the ions' polarisation beyond it. The motion and its forces are only those within the cell. By the forces that set off that motion, the phonons' mean energy is 29 meV, and so the Huang–Rhys factor is 7.2. That makes the band 0.18 eV wide at half its height in the cold, and 0.26 eV at 300 K. The two states' parabolas cross 5.4 eV up, which is the classical barrier to capture without light. Any error in HSE06's gap passes into these energies.", "At a charge of +3 at least one starting structure didn't settle, or rearranged the whole cell, and is left out. Where Cu has a partly filled d or f shell, its levels are less sure, since r²SCAN misplaces such a shell.", "These further numbers aren't settled. A state at a charge of +3 isn't counted, since the whole cell rearranged. If it is counted, then by r²SCAN+rVV10's own states, at +3, +2, +1, 0 and −1, the uncounted state at a charge of +3 misses being stable by 0.86 eV."]}, "run_times": {"this_property": ["Our DFT code, r²SCAN single point, 2 runs (4 atoms): 2 s (75 k-points) and 3 s (320 k-points) on 4 vCPUs (AMD EPYC).", "Our DFT code, r²SCAN single point with band energies, 3 runs (4 atoms): from 2 s (75 k-points, bands at 3 k-points) to 5 s (75 k-points, bands at 60 k-points) on 4 vCPUs (AMD EPYC), summing to 10 s.", "Our DFT code, HSE06 single point with band energies (4 atoms, 48 k-points, bands at 3 k-points): 14 s on 16 vCPUs (Intel Xeon).", "Our DFT code, r²SCAN DFPT Γ-point phonons, permittivity and Born charges with their ground state (4 atoms, 75 k-points, 600-point k-mesh for the field's response in a reduced basis): 68 s on 4 vCPUs (AMD EPYC).", "pydefect, finite-size charge corrections, 25 runs: 2 s each on 4 vCPUs, summing to 50 s.", "Its runs, timed or not, include those on the perfect crystal, and any on an element, but not those behind its hull of competing phases."]}}